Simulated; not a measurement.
{"formula": "Ca2MgIrO6", "space_group": "P2_1/c", "property": "electric field gradients and quadrupole couplings", "method": {"name": "r²SCAN", "program": "dft", "known_error": "These runs use the DFT code's usual PAW data, as the ground state did."}, "notes": ["The gradients are for atoms at rest. Vzz is the tensor's principal value of largest size. A coupling is the size of eQVzz/h, for the isotope's tabulated quadrupole moment Q (Stone, IAEA, INDC(NDS)-0833, 2021). A site's number counts its element's sites in the structure's order.", "Spin–orbit coupling is left out, which can move the gradients at and beside Ir. In our tests it moved some heavy elements' by next to nothing, and Bi's in Bi₂Se₃ by over half.", "The gradient at Ir depends on how its open d shell is filled, which spin–orbit coupling, left out here, can change. In our tests on four salts of Fe with nearly degenerate d orbitals, the splittings were mostly 1.6 to 3 times too large.", "The remaining notes are on the crystal's structure and ground state.", "The ground state's band edges weren't searched for again with spin–orbit coupling, so its gap with that may be too wide. The ground state's two gaps alone don't show whether spin–orbit coupling has inverted the bands.", "The magnetic orders were compared without spin–orbit coupling, which is strong on Ir, and can change which is lowest.", "r²SCAN can choose the wrong magnetic order, or give one to a crystal that really has none."], "caution": "The crystal's structure or ground state is in some doubt; see the notes after the results.", "values": {"sites": {"Ca": {"Vzz_1e21_V_per_m2": -2.12, "asymmetry": 0.19, "isotope": "43Ca", "quadrupole_coupling_size_MHz": 2.09, "highest_NQR_line_MHz": 0.447}, "Mg": {"Vzz_1e21_V_per_m2": -0.32, "asymmetry": 0.68, "isotope": "25Mg", "quadrupole_coupling_size_MHz": 1.56, "highest_NQR_line_MHz": 0.434}, "Ir": {"Vzz_1e21_V_per_m2": -1.85, "asymmetry": 0.31, "isotope": "191Ir", "quadrupole_coupling_size_MHz": 36.5, "highest_NQR_line_MHz": 18.6}, "O1": {"Vzz_1e21_V_per_m2": 7.8, "asymmetry": 0.06, "isotope": "17O", "quadrupole_coupling_size_MHz": 4.83, "highest_NQR_line_MHz": 1.45}, "O2": {"Vzz_1e21_V_per_m2": 7.63, "asymmetry": 0.24, "isotope": "17O", "quadrupole_coupling_size_MHz": 4.72, "highest_NQR_line_MHz": 1.4}, "O3": {"Vzz_1e21_V_per_m2": 7.78, "asymmetry": 0.26, "isotope": "17O", "quadrupole_coupling_size_MHz": 4.81, "highest_NQR_line_MHz": 1.43}}}, "structure": {"cell": {"a": 5.384, "b": 5.546, "c": 9.377, "beta": 125.02}, "sites": [["Ca", "4e", 0.2614, 0.0548, 0.7486], ["Mg", "2a", 0, 0, 0], ["Ir", "2d", 0.5, 0, 0.5], ["O", "4e", 0.1688, 0.0263, 0.258], ["O", "4e", 0.2554, 0.6961, 0.0445], ["O", "4e", 0.3565, 0.214, 0.0487]], "relaxed_in": "r²SCAN", "starting_structure": "a calculated one from the Alexandria database"}, "ground_state": {"method": "r²SCAN", "program": "dft", "energy_above_hull_meV_per_atom": 0, "magnetic_order": "antiferromagnetic"}, "notes_on_the_results": {"notes": ["By Löwdin's projections in the DFT code, Ir's d orbitals hold 6.53 electrons, and dxy + dx²−y² − (dxz + dyz)/2 − dz² is −0.01, with z along the axis of Vzz. These counts move charge from anions to cations, so they compare only between sites with like neighbours, and to about 0.03 electron. A positive imbalance makes Vzz more positive, but uneven p orbitals, which aren't counted, often outweigh it.", "The gradient at Ir is less sure than the known error says.", "The gradients are those of the magnetic state, whose order, uneven filling of the orbitals or slight distortion can give a site a gradient or an asymmetry that the structure's symmetry forbids. Where it makes a site's atoms differ, the largest is given. Vzz runs from −1.85 to −1.79 at Ir. An NQR line leaves out the hyperfine field of that order, which would split it.", "The remaining notes are on the crystal's structure and ground state.", "Without a U, the gap in r²SCAN of a compound with moments on an open d shell can be several times too narrow."]}, "run_times": {"this_property": ["r²SCAN single point with electric field gradients (40 atoms, 96 k-points, spin-polarised): 89 s on 16 vCPUs (Intel Xeon).", "r²SCAN single point (40 atoms, 96 k-points, spin-polarised): 59 s on 16 vCPUs (AMD EPYC).", "Together these used 39 vCPU-minutes."]}}